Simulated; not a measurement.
{"formula": "Sc", "space_group": "P6_3/mmc", "property": "relaxed structure and ground state", "method": {"name": "SCAN", "program": "VASP 6.6.1", "in_general": "The crystal is relaxed with density functional theory in VASP, a plane-wave PAW code, using SCAN, a meta-GGA functional, with spin. DFT starts from a learned potential's guess (PET-MAD or PET-OMat) where that lies near the starting structure, and from the starting structure too where the guess goes far. A few collinear magnetic orders are tried wherever a moment survives, and the relaxation keeps the starting symmetry unless such an order lowers it. All this is at 0 K, for perfectly ordered crystals, without zero-point energy, spin–orbit coupling, a Hubbard U or long-range dispersion forces. VASP gives the energies, forces and stresses, and our own optimiser moves the atoms and the cell, with the stress corrected for the finite cutoff."}, "structure": {"cell": {"a": 3.28, "c": 5.345}, "sites": [["Sc", "2c", "1/3", "2/3", 0.25]], "relaxed_in": "SCAN", "starting_structure": "a measured one from the Crystallography Open Database", "before_relaxation": {"space_group": "P6_3/mmc", "cell": {"a": 3.309, "c": 5.268}, "sites": [["Sc", "2c", "1/3", "2/3", 0.25]]}}, "values": {"volume_Å3_per_atom": 24.89, "density_g_per_cm3": 3.0, "formation_energy_eV_per_atom": 0.0, "band_gap_eV": 0.0, "magnetic_order": "ferromagnetic", "net_spin_moment_μB_per_formula_unit": 0.65, "largest_atomic_spin_moment_μB": 0.45}, "measured": ["Measured at an unlisted temperature: a = 3.309 Å and c = 5.268 Å (Saw et al., Physical Review B, 1983; COD 9011704). The relaxed volume is 0.3% smaller."], "notes_on_the_results": {"notes": ["Relaxed Sc: space group P6_3/mmc, 2 atoms in the primitive cell, 24.89 Å³ per atom, 3.00 g/cm³", "Neighbours: Sc has 12 Sc at 3.28 Å [anticuboctahedron].", "Formation energy: 0.000 eV per atom, from hcp Sc (space group P6_3/mmc, ferromagnetic in SCAN, unlike the real metal).", "Magnetism: ferromagnetic, with a net moment of 0.65 μB per formula unit (μ₀M = 0.306 T). The moments within atomic spheres, whose radii are about 0.4 of each atom's shortest bond and so grow with it, are Sc 0.45 μB.", "This is the lowest state found from eight collinear starts. On the structure relaxed from parallel spins, rougher runs with fewer k-points give the states these energies in meV per Sc, by the share of Sc–Sc pairs that are opposed: parallel, 0; 1/4 at 3.28 Å (0.3 μB on Sc), +13.0; half at 3.28 Å (0.2 μB on Sc), +29; no moments, +52. With each relaxed and with the full k-points, the best other state lies 12.2 meV per Sc higher.", "Band gap (SCAN): none, so it is a metal. The density of states at the Fermi level, averaged over about 0.1 eV, is 0.90 per eV per atom. Its spin polarisation is 15%, in favour of the minority spin."]}, "run_times": {"this_calculation": ["VASP, SCAN single point, 9 runs (light settings): from 31 s (2 atoms, 1,008 k-points) to 13 min (8 atoms, 252 k-points, spin-polarised) on 4 vCPUs (AMD EPYC), summing to 31 min.", "VASP, SCAN single point (4 atoms, 576 k-points, spin-polarised, light settings): 2.1 min on 16 vCPUs (AMD EPYC).", "The learned potential PET-OMat, finite-difference Hessian to precondition DFT's relaxation, 4 runs: from 8 s to 9 s (both of those: 2 atoms) on 4 vCPUs (AMD EPYC), summing to 33 s.", "VASP, SCAN relaxation (2 atoms, 1,152 k-points, spin-polarised, 4 steps): 5.2 min on 4 vCPUs (AMD EPYC).", "VASP, SCAN relaxation, 3 runs (spin-polarised, 4 steps): from 2.6 min (2 atoms, 2,560 k-points) to 15 min (4 atoms, 1,280 k-points) on 16 vCPUs (AMD EPYC), summing to 21 min.", "VASP, SCAN single point with band energies (2 atoms, 2,560 k-points, bands at 188 k-points, spin-polarised): 89 s on 16 vCPUs (AMD EPYC).", "Together these used 9.0 vCPU-hours."]}}